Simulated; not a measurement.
{"material": "amorphous Si₅₀Al₂₅P₂₅ oxide", "nominal_atomic_percent": {"Al": 8.33, "O": 66.67, "P": 8.33, "Si": 16.67}, "how_its_cells_were_made": "The learned potential PET-MAD-S 1.6 cooled 6 melts of about 96 atoms (starting temperature 4000 to 4500 K) at 87 to 98 K/ps, with its pressure corrected to DFT's, to 45% of their starting temperature, and then to 300 K in a few ps. VASP, in r²SCAN+rVV10 without spin, then relaxed each glass's atoms and volume at 0 K. Springs kept the hot anions from pairing. So fast a quench leaves more disorder than a real glass has, and the composition may really crystallise or unmix.", "cell": "Number 3 of 6. One cell's values scatter about the glass's.", "atoms_in_the_cell": {"Al": 8, "O": 64, "P": 8, "Si": 16}, "structure": {"method": "A learned potential's quench, last relaxed in r²SCAN+rVV10 by our DFT code.", "cubic_cell_side_angstrom": 11.015, "positions_angstrom": {"Al": [[5.94, 8.5, 7.2], [3.51, 4.23, 0.84], [1.44, 8.32, 3.12], [9.33, 10.32, 0.0], [9.89, 9.53, 7.07], [4.49, 5.66, 4.52], [3.1, 2.59, 6.91], [5.63, 0.45, 4.14]], "O": [[4.75, 7.43, 0.73], [4.77, 2.98, 7.12], [4.88, 1.94, 9.49], [3.79, 1.05, 0.74], [0.61, 9.83, 3.11], [8.16, 9.67, 9.91], [6.3, 8.91, 5.52], [8.63, 3.62, 4.08], [0.16, 6.01, 5.75], [0.45, 0.92, 4.72], [4.24, 1.35, 3.79], [7.05, 0.83, 3.15], [6.54, 8.17, 3.15], [10.99, 3.16, 6.04], [10.08, 0.75, 10.52], [0.35, 7.27, 2.14], [9.99, 7.54, 7.43], [4.55, 7.49, 4.51], [6.29, 10.1, 8.03], [2.89, 7.99, 2.18], [3.74, 10.65, 9.45], [2.9, 5.54, 5.32], [7.74, 5.94, 2.48], [9.24, 1.85, 2.33], [7.03, 1.54, 7.92], [4.3, 5.87, 2.66], [2.09, 9.48, 7.96], [2.81, 5.84, 0.77], [9.51, 6.56, 0.65], [9.25, 10.87, 3.84], [8.45, 10.7, 1.48], [1.71, 7.79, 4.7], [4.67, 3.93, 4.27], [9.53, 4.17, 1.73], [6.16, 0.53, 5.75], [8.27, 7.17, 4.84], [8.76, 5.51, 6.48], [5.88, 8.37, 9.62], [6.34, 5.65, 5.39], [3.13, 3.06, 2.26], [6.55, 3.8, 9.0], [10.64, 5.01, 7.94], [1.91, 3.57, 7.7], [2.35, 2.75, 4.92], [9.08, 8.16, 2.53], [10.68, 9.53, 5.56], [4.91, 9.89, 3.71], [1.39, 1.2, 1.65], [2.43, 3.04, 0.04], [7.56, 4.98, 0.02], [5.36, 5.93, 9.67], [10.63, 2.37, 8.51], [7.16, 7.21, 7.2], [10.54, 10.6, 8.24], [3.28, 7.63, 9.54], [1.93, 7.0, 7.3], [1.47, 0.73, 9.4], [8.4, 10.39, 6.74], [5.14, 4.03, 0.38], [10.32, 8.91, 0.48], [5.94, 10.86, 10.69], [2.86, 0.9, 7.18], [0.06, 3.2, 3.42], [4.3, 8.13, 7.24]], "P": [[8.46, 0.52, 2.72], [9.55, 3.26, 3.02], [10.19, 6.12, 6.94], [3.64, 6.8, 1.65], [5.5, 8.61, 4.26], [7.51, 6.37, 5.99], [2.52, 1.93, 1.1], [10.13, 7.76, 1.43]], "Si": [[0.69, 2.48, 4.78], [2.9, 8.08, 8.0], [4.75, 7.33, 10.11], [6.13, 4.65, 10.3], [8.53, 5.35, 1.2], [7.89, 7.33, 3.27], [1.78, 6.6, 5.73], [7.08, 0.22, 6.98], [3.68, 2.8, 3.84], [4.57, 0.65, 10.36], [2.5, 10.97, 8.42], [0.32, 3.49, 7.6], [5.8, 2.56, 8.28], [10.88, 0.86, 9.15], [6.62, 9.81, 9.66], [10.83, 10.49, 4.32]]}}, "density": {"method": "The volume that VASP's r²SCAN+rVV10 gave after the learned potential's quench.", "known_error": "It was 4% from the measured density (root mean square) in 45 oxide glasses and dense films.", "g_per_cm3": 2.41}, "thermal_conductivity": {"method": "Calculated by the harmonic theory of Allen and Feldman, in r²SCAN+rVV10 without spin, by our plane-wave PAW DFT code. That relaxed the cell's atoms again at its volume, to 0.003 eV/Å, and found its force constants by perturbation theory, at 500 eV and Γ. They were interpolated to 4×4×4 wavevectors, with the long-ranged forces of the Born charges. A mode's diffusivity sums its couplings to the others by the heat flux, and we gave that sum's delta function a Gaussian's standard deviation of 1.6 meV, which is four spacings of the lower half of the modes. The modes have Bose–Einstein statistics, and the structure is frozen at every temperature. Anharmonicity, the long free paths of sound waves, any electrons' heat and a film's interfaces are left out.", "known_error": "It usually reads low, and it failed its check on films. For about 55 bulk oxide glasses at room temperature, it gave a median 0.8 of the measured value, and 0.65 to 1.1 for eight in ten. About a quarter of those were measured as diffusivities, which we multiplied by our own heat capacities. For 19 oxide and nitride films the median was 0.8 too, but that range was 0.5 to 1.6, and it predicted the changes between one laboratory's films no better than assuming none. In–Zn and In–Ga–Zn oxides read 0.45 to 0.75, and no oxide of Hf or Zr could be checked. Other temperatures are nearly unchecked, and the cold values can be much lower still, as Si₃N₄'s was at 100 K.", "at_300_k_w_per_m_k": 0.792, "along_x_y_and_z_at_300_k_w_per_m_k": [0.767, 0.891, 0.716], "by_temperature_w_per_m_k": {"100 K": 0.399, "150 K": 0.55, "200 K": 0.656, "250 K": 0.733, "300 K": 0.792, "400 K": 0.872, "500 K": 0.924, "600 K": 0.958}}, "dielectric_response": {"method": "Perturbation theory in r²SCAN+rVV10 by our DFT code, on a shifted 2×2×2 mesh, with the ions' part from the harmonic modes at Γ. One soft mode can dominate that part in a cell.", "known_error": "These weren't themselves checked against measurements. In 356 oxide cells both constants were a median 2% above those of a method in VASP, whose static constant erred by about 25% against measured oxides. That one was 1.6 to 1.8 times too high for five of nine films with much La or Zr, and only 0.4 to 0.6 of the four highest measured constants, those of Nb₂O₅, SrTa₂O₆, LaLuO₃ and a bismuth borate.", "electronic_dielectric_constant": 2.26, "static_dielectric_constant": 4.78, "mean_born_charges_e": {"Al": 2.78, "O": -1.57, "P": 3.4, "Si": 3.18}}, "run_times": ["r²SCAN+rVV10 relaxation, perturbation theory with a field and Allen–Feldman sums in our DFT code (96 atoms): 392 s on 16 vCPUs (AMD EPYC)."]}